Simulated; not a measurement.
{"formula": "Mg4SnN4", "space_group": "P-1", "property": "effective masses", "method": {"name": "r²SCAN without spin–orbit coupling or phonons, as the bare bands' conductivity masses, averaged over each edge's carriers at 300 K", "program": "The DFT code and BoltzTraP2 26.3.1", "known_error": "In our tests against HSE06 with spin–orbit coupling, r²SCAN's mean masses were 8% off for the electrons of 12 semiconductors and 13% off for the holes of nine, which were mostly too light."}, "notes": ["A carrier's mass is the harmonic mean over directions.", "The distance to the next band is the least at one k-point, among the states within 0.1 eV of the edge.", "The remaining notes are on the crystal's structure and ground state.", "The gap in r²SCAN is typically 20 to 30% too narrow, by our tests."], "values": {"electron_mass_mₑ": 0.2, "electron_masses_by_direction_mₑ": {"at 23° from [011]": 0.21, "across that direction": 0.19}, "electron_density_of_states_mass_mₑ": 0.19, "effective_density_of_conduction_states_at_300_K_per_cm3": 2e+18, "conduction_bottom_at": "Γ", "distance_to_the_next_conduction_band_eV": 1.83, "hole_mass_mₑ": 1.1, "hole_masses_by_direction_mₑ": {"at 3° from [110]": 0.48, "at 14° from [10−1]": 3.4, "at 30° from [1−10]": 3.6}, "hole_density_of_states_mass_mₑ": 1.8, "effective_density_of_valence_states_at_300_K_per_cm3": 6.1e+19, "valence_top_at": "Γ", "distance_to_the_next_valence_band_eV": 0.03}, "structure": {"cell": {"a": 5.537, "b": 5.578, "c": 8.358, "alpha": 70.9, "beta": 83.19, "gamma": 68.42}, "sites": [["Mg", "2i", 0.2235, 0.3318, 0.2826], ["Mg", "2i", 0.2361, 0.5594, 0.9271], ["Mg", "2i", 0.2396, 0.989, 0.0808], ["Mg", "2i", 0.2525, 0.7436, 0.5012], ["Sn", "2i", 0.229, 0.1166, 0.7173], ["N", "2i", 0.0024, 0.0922, 0.3038], ["N", "2i", 0.0074, 0.3116, 0.8849], ["N", "2i", 0.3457, 0.3399, 0.5016], ["N", "2i", 0.4973, 0.8, 0.8975]], "relaxed_in": "r²SCAN", "starting_structure": "a calculated one from the Alexandria database"}, "ground_state": {"method": "r²SCAN", "program": "dft", "energy_above_hull_meV_per_atom": 61, "magnetic_order": "none"}, "run_times": {"this_property": ["r²SCAN single point with band energies, 5 runs (18 atoms, 48 k-points): from 12 s (bands at 298 k-points) to 17 s (bands at 320 k-points) on 16 vCPUs (AMD EPYC), summing to 70 s.", "BoltzTraP2, band interpolation and Boltzmann transport (18 atoms, 5 bands, 681 irreducible k-points): 10 s on 4 vCPUs (AMD EPYC).", "Together these used 19 vCPU-minutes."]}}